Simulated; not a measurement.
{"formula": "Sr4Nb2O9", "space_group": "P6_3/m", "property": "relaxed structure and formation energy", "method": {"name": "r²SCAN", "program": "dft", "known_error": "On oxides and halides in our tests, it missed measured formation enthalpies by 0.07 eV per atom and volumes by 1% on average. Its competing phases and elements may have used any of our builds. Put on one zero, their energies agreed within 0.13 meV per atom in nine of ten, but about one magnetic run in fifty ended in another state."}, "notes": ["A learned potential took the relaxation's first steps, and DFT finished it. No distortion of lower symmetry was looked for, except any that an order of spins or orbitals brings, so the crystal may be unstable against one.", "The hull is built from a list of measured and predicted phases of these elements, in the same method. Most of those were relaxed by a learned potential and then loosely by DFT, which in a few left the potential's cell as it was.", "In our tests the cohesive energies of 22 transition metals missed by 0.4 eV per atom on average, and a compound carries its elements' errors in proportion.", "A label such as Sr1 counts that element's sites, in the structure's order.", "The formation energy is relative to fcc Sr (ferromagnetic in r²SCAN, unlike the real metal; the moments lower that metal by about 8 meV per Sr atom), bcc Nb and O₂ molecules.", "In a wide-gap oxide of Ti, V, Nb, Ta, Mo or W, the gap in r²SCAN is typically 0 to 15% below the measured edge of absorption, by our tests."], "structure": {"cell": {"a": 5.884, "c": 15.692}, "sites": [["Sr", "2a", 0, 0, 0.25], ["Sr", "2b", 0, 0, 0], ["Sr", "4f", "1/3", "2/3", 0.139], ["Nb", "4f", "1/3", "2/3", 0.6542], ["O", "6h", 0.448, 0.0375, 0.25], ["O", "12i", 0.0826, 0.3502, 0.6031]], "relaxed_in": "r²SCAN", "before_relaxation": {"source": "a calculated one from the Alexandria database", "space_group": "P6_3/m", "cell": {"a": 5.945, "c": 15.911}, "sites": [["Sr", "2a", 0, 0, 0.25], ["Sr", "2b", 0, 0, 0], ["Sr", "4f", "1/3", "2/3", 0.1401], ["Nb", "4f", "1/3", "2/3", 0.6539], ["O", "6h", 0.4438, 0.0365, 0.25], ["O", "12i", 0.0789, 0.3503, 0.6025]]}}, "values": {"formation_energy_eV_per_atom": -3.182, "energy_above_hull_meV_per_atom": 0, "cohesive_energy_eV_per_atom": 6.22, "band_gap_eV": 4.34, "gap_is_direct": false, "least_direct_gap_eV": 4.41, "density_g_per_cm3": 4.8, "volume_Å3_per_atom": 15.68, "magnetic_order": "none", "dimensions_of_bonding": 3, "is_polar": false, "nearest_neighbours_Å": {"Nb–O": 1.88, "Sr–O": 2.46}, "neighbours": {"Sr1": "9 O (3 at 2.53 and 6 at 2.97 Å) [3 more O at 3.36 Å]", "Sr2": "6 O at 2.47 Å [SrO₆ octahedron, angles 82 to 98°]", "Sr3": "6 O (3 at 2.46 and 3 at 2.60 Å)", "Nb": "6 O (3 at 1.88 and 3 at 2.17 Å) [NbO₆ octahedron, uneven bonds, angles 77 to 103°]", "O1": "2 Nb at 2.17 Å (88° apart) and 3 Sr (1 at 2.53 and 2 at 2.60 Å)", "O2": "1 Nb at 1.88 Å and 3 Sr (1 at 2.46, 1 at 2.47 and 1 at 2.97 Å)"}, "shortest_distances_of_other_pairs_Å": {"Nb–Nb": 3.01, "Sr–Nb": 3.41, "Sr–Sr": 3.48}, "lowest_mixture_of_other_formulas": [{"formula": "Sr6Nb2O11", "space_group": "P1", "share_of_atoms": 0.543, "formation_energy_eV_per_atom": -3.145, "structure_is_from": "Alexandria"}, {"formula": "Sr5Nb4O15", "space_group": "P-3c1", "share_of_atoms": 0.457, "formation_energy_eV_per_atom": -3.215, "structure_is_from": "the Materials Project"}], "energy_above_that_mixture_meV_per_atom": -5}, "notes_on_the_results": {"notes": ["Through its 9 O, Sr1 shares faces with 2 Sr, and edges with 6 Sr and 6 Nb. Through its 6 O, Sr2 shares faces with 2 Sr, and corners with 6 Sr (Sr–O–Sr 110°) and 6 Nb. Through its 6 O, Sr3 shares a face with 1 Sr, edges with 3 Sr and 3 Nb, and corners with 3 Sr (Sr–O–Sr 110°) and 3 Nb. Through its 6 O, Nb shares a face with 1 Nb, edges with 6 Sr, and corners with 6 Sr.", "Another structure of this formula, one from the Materials Project in space group C2/c, lies 8 meV per atom above the crystal.", "No moments survive from a start with parallel spins.", "The band gap is indirect, from M to Γ. The least direct gap lies at Γ."]}, "run_times": {"relaxation_and_ground_state": ["The learned potential PET-MAD, first guess at the structure, which DFT may not use (30 atoms): 12 s on 4 vCPUs (Intel Xeon).", "r²SCAN single point (30 atoms, 32 k-points, spin-polarised): 25 s on 4 vCPUs (AMD EPYC).", "r²SCAN single point (30 atoms, 147 k-points): 9 s on 16 vCPUs (AMD EPYC).", "r²SCAN relaxation (30 atoms, 32 k-points, 5 steps): 10 s on 16 vCPUs (AMD EPYC).", "r²SCAN single point with band energies, 2 runs (30 atoms, 32 k-points): 11 s (bands at 24 k-points) and 16 s (bands at 51 k-points) on 16 vCPUs (AMD EPYC).", "Together these used 15 vCPU-minutes."]}}